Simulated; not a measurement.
{"material": "amorphous SiO₂/largely crystalline HfO₂ with an oxide layer of 50% Ce and 50% Ge", "family": "dipole layers between amorphous silica and largely crystalline hafnia", "design": {"dopant": "Ge", "codopant": "Ce", "share": 50}, "added_cations_1e14_per_cm2": {"Ce": 3.63, "Ge": 3.63}, "method": "Learned potentials made this structure. NEP89 quenched the two films, and PET-MAD relaxed them, and then, with every mass set to 25 u, melted the middle of the stack at 5000 K, held it at 3200 K for 4.5 ps, cooled it to 1400 K in 9 ps and then to 100 K, and relaxed it. r²SCAN at 500 eV (PAW, Γ point, dipole correction) then relaxed it for up to 12 steps, towards 0.12 eV/Å. Atoms tagged 0 stayed where the potentials put them, and those tagged 2 moved as one body. The undoped stacks' and crystalline oxides' values were calculated beforehand in the DFT code, with the same PAW files. A threshold shift is the vacuum step of a blank, which is the same stack with a layer of HfO₂, less this stack's.", "check_against_measurements": "This method missed its check: for six elements, differences between mean shifts were 0.32 V off, where 0.25 was allowed and predicting no change gives 0.44. That supports a large change's direction, and not its size. The other quantities are unchecked. No measured shift was compared for Ce. No measured shift was compared for Ge.", "limits": "There is no silicon channel, gate metal or fixed charge, and the layer was put at the interface by hand. The potentials have no explicit long-range electrostatics. PET-MAD's energies favour large dipoles more than r²SCAN's do, so it probably exaggerates differences between layers. The slab's free faces can set its gap. The melt's height is fixed by an assumed volume for each oxide, which the added thickness mostly repeats.", "note": "This is one small glass. Its step scatters from glass to glass by 0.6 to 1.2 V, depending on the layer, so only the mean of many is a prediction. A state's shares are as the DFT code divides it among the atoms, and another division would give other shares.", "zero_of_the_shifts": "The blank only adds HfO₂ to HfO₂, which should shift nothing, yet its vacuum step lies 0.26 ± 0.05 V from that of the stack with no layer, for an unknown cause. So the zero of these shifts is unsure by about that much, and those from the blank were mostly more negative than the measured ones.", "threshold_shift_of_all_cells_V": {"mean": -0.392, "standard_error": 0.061, "cells": 122, "mean_from_the_stack_with_no_layer": -0.126}, "r2SCAN": {"vacuum_step_hafnia_less_silica_eV": -1.067, "slab_gap_eV": 1.035, "highest_filled_state_shares": {"O": 0.93, "Si": 0.0, "Hf": 0.06, "Ge": 0.0, "Ce": 0.0}, "lowest_empty_state_shares": {"O": 0.03, "Si": 0.0, "Hf": 0.0, "Ge": 0.0, "Ce": 0.96}, "threshold_shift_V": -0.35, "largest_force_left_eV_per_angstrom": 0.086, "dopants": {"Ce": {"effective_coordination_number": 4.9, "oxygen_bond_angstrom": 2.24, "share_of_its_oxygens_on_Si": 0.48, "share_of_its_oxygens_on_Hf": 0.33}, "Ge": {"effective_coordination_number": 4.47, "oxygen_bond_angstrom": 1.805, "share_of_its_oxygens_on_Si": 0.31, "share_of_its_oxygens_on_Hf": 0.44}}, "Si_O_Si_bridges": 40, "oxygens_on_one_Si": 17, "O_O_bonds": 0}, "structure_from_the_learned_potentials": {"cell_angstrom": [10.5, 10.5, 29.0], "elements": "O O O O O O Si O O O O O Si Si O O Si O O Si O O Si Si O O O Si O Si Si O O O O O Si O O O Si O O Si Si Si O Si Si Si Si Si O O Si Si O O O O O Si O O Si O O O O O O O Hf O Hf Hf O Hf Hf Hf O Hf O O O O O O O Hf Hf O Hf Hf O O O O Hf O O O Hf O O O O Hf O O O O O Hf O O O Hf Hf Hf O Hf O O O Hf Hf O O O O O O O O O O Hf Hf O O O Hf O O Ge O O Ge O Ge O O O O O O Ce O O O Ce Ge Ce O O Ce O", "tags": "110111010000111101000011111101010110011010100010111110011111100110000001211121212222122121212111212211212112111221112111122221221122122221211122111111111111111111111111", "positions_angstrom": [[8.02, 0.427, 10.881], [4.623, 2.401, 9.737], [5.738, 10.232, 6.159], [7.752, 5.024, 12.504], [4.642, 5.127, 15.634], [9.997, 6.808, 11.705], [6.43, 6.566, 7.387], [0.322, 9.854, 17.864], [1.25, 0.537, 7.272], [0.655, 1.933, 5.152], [3.642, 8.702, 6.597], [6.142, 5.999, 8.909], [2.807, 2.366, 13.096], [4.703, 6.251, 9.771], [10.069, 1.305, 8.934], [3.44, 0.84, 13.016], [0.728, 7.141, 7.788], [2.195, 1.688, 9.393], [9.621, 7.134, 5.242], [8.644, 1.46, 8.126], [10.139, 5.967, 7.546], [3.02, 0.403, 5.479], [4.196, 3.693, 10.612], [1.891, 2.476, 18.79], [5.899, 10.271, 12.636], [6.888, 2.548, 11.726], [9.63, 9.006, 10.414], [5.647, 6.454, 15.24], [0.461, 9.756, 5.046], [4.036, 7.231, 12.769], [0.999, 1.764, 8.309], [3.738, 4.916, 9.659], [2.16, 6.698, 7.136], [0.908, 7.338, 9.394], [5.411, 4.486, 11.342], [4.944, 6.432, 6.673], [1.363, 0.512, 5.656], [7.882, 2.41, 9.231], [7.974, 8.838, 12.552], [7.773, 0.113, 7.9], [3.726, 1.08, 9.439], [8.379, 9.39, 5.73], [8.776, 3.213, 15.334], [7.14, 9.61, 6.787], [4.124, 10.233, 6.536], [3.674, 7.267, 7.308], [3.416, 3.097, 14.413], [10.28, 2.947, 6.136], [0.261, 7.887, 10.774], [8.897, 9.805, 11.601], [4.381, 10.258, 12.208], [8.119, 2.039, 10.813], [0.57, 0.407, 15.359], [0.056, 8.493, 7.193], [9.87, 8.713, 5.74], [4.836, 3.613, 14.96], [1.266, 2.059, 13.304], [1.351, 8.669, 11.706], [7.85, 8.437, 14.953], [0.539, 7.893, 14.53], [2.881, 3.446, 17.841], [9.252, 5.818, 6.189], [8.962, 2.128, 6.674], [3.733, 8.858, 12.797], [6.562, 3.986, 12.359], [9.746, 4.379, 5.546], [3.961, 7.389, 8.903], [6.796, 8.162, 7.45], [7.65, 5.815, 6.595], [4.055, 0.388, 8.03], [0.745, 3.134, 7.452], [4.034, 0.02, 10.642], [5.29, 6.658, 22.423], [8.092, 4.188, 19.986], [6.849, 2.425, 19.772], [6.697, 1.087, 16.396], [5.29, 2.774, 23.897], [7.113, 8.995, 19.986], [3.54, 4.07, 23.527], [3.79, 0.222, 19.366], [1.79, 2.774, 23.899], [7.041, 9.321, 23.524], [0.04, 0.291, 22.138], [7.04, 2.82, 21.942], [5.894, 3.621, 13.785], [5.292, 8.026, 23.894], [5.29, 10.466, 23.949], [5.143, 1.462, 20.299], [3.538, 2.819, 21.942], [8.392, 4.67, 16.607], [3.54, 9.32, 23.524], [7.3, 7.805, 18.409], [7.038, 4.07, 23.527], [9.973, 3.547, 19.89], [2.478, 1.058, 17.775], [2.244, 9.379, 20.002], [3.54, 0.292, 22.135], [7.712, 2.342, 17.828], [8.788, 6.656, 22.425], [0.044, 8.071, 21.938], [1.771, 6.812, 20.222], [9.215, 9.512, 19.794], [0.04, 9.318, 23.526], [6.729, 5.221, 17.64], [3.541, 5.543, 22.138], [5.683, 10.018, 15.288], [5.082, 9.269, 20.086], [1.79, 6.656, 22.422], [8.897, 1.81, 20.312], [5.327, 6.946, 13.717], [0.134, 5.23, 13.908], [8.79, 8.025, 23.896], [8.79, 10.467, 23.954], [7.09, 5.869, 19.536], [1.408, 4.021, 19.596], [7.1, 5.773, 15.17], [0.041, 2.818, 21.945], [9.172, 0.66, 18.558], [0.481, 8.482, 19.831], [4.592, 4.48, 17.808], [0.232, 2.124, 18.527], [5.291, 1.407, 22.424], [3.541, 8.069, 21.94], [1.79, 5.216, 23.95], [5.29, 5.216, 23.951], [1.375, 5.63, 18.163], [1.79, 1.406, 22.426], [8.791, 2.775, 23.899], [9.943, 10.465, 12.706], [5.533, 3.964, 19.422], [8.786, 5.216, 23.953], [7.039, 5.542, 22.137], [8.638, 6.84, 20.375], [7.044, 8.071, 21.939], [1.79, 8.024, 23.893], [7.042, 0.294, 22.136], [1.791, 10.466, 23.952], [3.662, 7.691, 19.735], [0.039, 4.07, 23.528], [5.126, 0.241, 17.521], [3.598, 8.854, 18.056], [0.268, 7.31, 18.221], [8.792, 1.408, 22.428], [0.038, 5.542, 22.139], [8.265, 10.371, 16.94], [1.349, 6.277, 14.583], [3.492, 6.034, 18.418], [9.397, 2.556, 11.667], [7.021, 9.718, 13.95], [1.761, 5.796, 16.208], [1.574, 10.471, 16.729], [5.412, 6.702, 20.3], [2.762, 6.5, 13.463], [2.299, 1.589, 20.112], [5.399, 2.823, 16.261], [7.649, 0.825, 14.492], [9.907, 4.677, 18.073], [8.881, 6.563, 13.487], [2.864, 9.647, 15.751], [3.165, 3.211, 11.768], [4.536, 6.891, 11.272], [1.39, 9.715, 13.54], [4.513, 9.271, 16.539], [9.0, 8.229, 16.816], [9.333, 6.339, 16.035], [7.204, 0.354, 19.289], [9.639, 2.127, 13.751], [5.139, 7.591, 16.268]]}, "structure_after_r2SCAN": {"cell_angstrom": [10.5, 10.5, 29.0], "elements": "O O O O O O Si O O O O O Si Si O O Si O O Si O O Si Si O O O Si O Si Si O O O O O Si O O O Si O O Si Si Si O Si Si Si Si Si O O Si Si O O O O O Si O O Si O O O O O O O Hf O Hf Hf O Hf Hf Hf O Hf O O O O O O O Hf Hf O Hf Hf O O O O Hf O O O Hf O O O O Hf O O O O O Hf O O O Hf Hf Hf O Hf O O O Hf Hf O O O O O O O O O O Hf Hf O O O Hf O O Ge O O Ge O Ge O O O O O O Ce O O O Ce Ge Ce O O Ce O", "tags": "110111010000111101000011111101010110011010100010111110011111100110000001211121212222122121212111212211212112111221112111122221221122122221211122111111111111111111111111", "positions_angstrom": [[8.184, 0.472, 10.802], [4.654, 2.41, 9.663], [5.738, 10.232, 6.159], [7.96, 4.997, 12.397], [4.89, 5.183, 15.586], [10.121, 6.85, 11.644], [6.43, 6.566, 7.387], [0.704, 9.923, 17.779], [1.25, 0.537, 7.272], [0.655, 1.933, 5.152], [3.642, 8.702, 6.597], [6.142, 5.999, 8.909], [3.022, 2.384, 13.134], [4.729, 6.258, 9.754], [10.068, 1.299, 8.923], [3.666, 0.867, 13.045], [0.728, 7.141, 7.788], [2.195, 1.68, 9.399], [9.621, 7.134, 5.242], [8.644, 1.46, 8.126], [10.139, 5.967, 7.546], [3.02, 0.403, 5.479], [4.323, 3.7, 10.572], [2.284, 2.548, 18.608], [6.08, 10.255, 12.506], [7.131, 2.519, 11.801], [9.826, 9.063, 10.327], [5.897, 6.489, 15.147], [0.461, 9.756, 5.046], [4.204, 7.27, 12.728], [0.999, 1.764, 8.309], [3.752, 4.933, 9.701], [2.16, 6.698, 7.136], [1.003, 7.313, 9.367], [5.658, 4.439, 11.126], [4.944, 6.432, 6.673], [1.363, 0.512, 5.656], [7.874, 2.454, 9.178], [8.192, 8.892, 12.449], [7.773, 0.113, 7.9], [3.735, 1.095, 9.428], [8.379, 9.39, 5.73], [8.987, 3.327, 15.104], [7.14, 9.61, 6.787], [4.124, 10.233, 6.536], [3.674, 7.267, 7.308], [3.606, 3.081, 14.484], [10.28, 2.947, 6.136], [0.408, 7.914, 10.732], [9.098, 9.87, 11.505], [4.543, 10.284, 12.175], [8.252, 2.08, 10.72], [0.886, 0.37, 15.283], [0.056, 8.493, 7.193], [9.87, 8.713, 5.74], [5.046, 3.66, 14.92], [1.469, 2.084, 13.263], [1.518, 8.666, 11.655], [8.114, 8.499, 14.832], [0.757, 7.941, 14.473], [3.375, 3.445, 17.724], [9.252, 5.818, 6.189], [8.962, 2.128, 6.674], [3.884, 8.888, 12.757], [6.73, 4.013, 12.253], [9.746, 4.379, 5.546], [3.961, 7.389, 8.903], [6.796, 8.162, 7.45], [7.65, 5.815, 6.595], [4.055, 0.388, 8.03], [0.745, 3.134, 7.452], [4.079, 0.059, 10.64], [5.699, 6.758, 22.23], [8.517, 4.287, 19.804], [7.25, 2.546, 19.597], [7.038, 1.134, 16.29], [5.698, 2.874, 23.703], [7.47, 9.169, 19.812], [3.948, 4.17, 23.333], [4.153, 0.317, 19.234], [2.199, 2.874, 23.705], [7.45, 9.421, 23.33], [0.449, 0.391, 21.944], [7.448, 2.92, 21.748], [5.94, 3.76, 13.624], [5.701, 8.126, 23.701], [5.698, 10.566, 23.755], [5.546, 1.564, 20.107], [3.947, 2.919, 21.748], [8.699, 4.651, 16.542], [3.949, 9.42, 23.33], [7.698, 7.953, 18.273], [7.446, 4.17, 23.333], [10.377, 3.624, 19.726], [2.844, 1.112, 17.61], [2.609, 9.466, 19.873], [3.949, 0.392, 21.941], [8.113, 2.523, 17.619], [9.197, 6.756, 22.231], [0.452, 8.171, 21.744], [2.126, 6.911, 20.036], [9.571, 9.649, 19.666], [0.449, 9.418, 23.332], [7.09, 5.351, 17.528], [3.95, 5.643, 21.944], [5.976, 10.08, 15.153], [5.452, 9.375, 19.917], [2.198, 6.756, 22.228], [9.291, 1.897, 20.117], [5.516, 7.007, 13.651], [0.325, 5.261, 13.793], [9.199, 8.125, 23.702], [9.198, 10.567, 23.76], [7.506, 5.987, 19.42], [1.799, 4.108, 19.374], [7.337, 5.792, 15.02], [0.45, 2.918, 21.751], [9.586, 0.748, 18.376], [0.834, 8.588, 19.664], [4.974, 4.588, 17.754], [0.627, 2.215, 18.321], [5.7, 1.507, 22.23], [3.95, 8.169, 21.746], [2.198, 5.316, 23.756], [5.698, 5.316, 23.757], [1.7, 5.752, 18.014], [2.198, 1.506, 22.232], [9.2, 2.876, 23.706], [10.141, 10.567, 12.58], [5.958, 4.112, 19.357], [9.195, 5.316, 23.759], [7.447, 5.642, 21.943], [9.106, 6.915, 20.183], [7.452, 8.171, 21.745], [2.198, 8.125, 23.7], [7.451, 0.394, 21.943], [2.2, 10.566, 23.758], [4.028, 7.777, 19.577], [0.448, 4.17, 23.335], [5.465, 0.29, 17.37], [3.918, 8.938, 17.918], [0.598, 7.413, 18.039], [9.201, 1.508, 22.234], [0.446, 5.642, 21.945], [8.685, 10.476, 16.753], [1.532, 6.31, 14.472], [3.831, 6.116, 18.276], [9.608, 2.652, 11.401], [7.257, 9.782, 13.82], [2.034, 5.827, 16.062], [1.952, 10.478, 16.618], [5.802, 6.814, 20.115], [2.946, 6.493, 13.375], [2.655, 1.68, 19.952], [5.789, 2.89, 16.133], [7.908, 0.89, 14.344], [10.274, 4.753, 17.898], [9.015, 6.575, 13.422], [3.189, 9.648, 15.608], [3.406, 3.244, 11.825], [4.698, 6.895, 11.248], [1.56, 9.783, 13.456], [4.834, 9.323, 16.398], [9.343, 8.299, 16.626], [9.564, 6.372, 15.919], [7.572, 0.497, 19.0], [9.792, 2.307, 13.488], [5.484, 7.647, 16.189]]}, "run_times": ["melt and quench of 2 cells with the learned potential PET-MAD, 64 runs (168 atoms): 2,917 to 5,629 s each on 4 vCPUs (AMD EPYC, Intel Xeon).", "r²SCAN relaxation, 128 runs (168 atoms): 474 to 12,619 s each on 16 vCPUs (AMD EPYC, Intel Xeon).", "HSE06 single point, 4 runs (168 atoms): 518 to 1,249 s each on 16 vCPUs (AMD EPYC, Intel Xeon)."]}